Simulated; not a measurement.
{"formula": "AgAu5Zn2", "space_group": "Immm", "property": "Mössbauer parameters", "of": {"nucleus": "197Au"}, "method": {"name": "r²SCAN", "program": "dft", "known_error": "Those of linear gold(I) were 11 to 38% too small, and those of square-planar gold(III) up to 1.9 mm/s off, most of all where the measured one is near zero."}, "notes": ["Spin–orbit coupling is left out, which can move the gradients at and beside Au. In our tests it moved some heavy elements' by next to nothing, and Bi's in Bi₂Se₃ by over half."], "caution": "Some of these results are doubtful; see the notes after them.", "structure": {"cell": {"a": 2.977, "b": 8.424, "c": 10.778}, "sites": [["Ag", "2a", 0, 0, 0], ["Au", "2d", 0.5, 0, 0.5], ["Au", "8l", 0, 0.2411, 0.3681], ["Zn", "4j", 0.5, 0, 0.2541]], "relaxed_in": "r²SCAN", "starting_structure": "a calculated one from the Alexandria database"}, "values": {"sites": {"Au1": {"isomer_shift_mm_per_s": null, "quadrupole_splitting_mm_per_s": 0.59, "Vzz_1e21_V_per_m2": 5.3, "asymmetry": 0.55, "Vzz_axis": "along c (towards a neighbouring Zn)"}, "Au2": {"isomer_shift_mm_per_s": null, "quadrupole_splitting_mm_per_s": 0.82, "Vzz_1e21_V_per_m2": 7.3, "asymmetry": 0.62, "Vzz_axis": "at 50° to its shortest bond (to Zn)"}}}, "ground_state": {"method": "r²SCAN", "program": "dft", "energy_above_hull_meV_per_atom": 50, "magnetic_order": "none"}, "notes_on_the_results": {"notes": ["The parameters are for atoms at rest. Velocities are for the γ ray of 77.3 keV. The splitting has the sign of eQVzz, for the ground level's tabulated quadrupole moment Q of +547 mb (Stone, IAEA, INDC(NDS)-0833, 2021). A site's number counts its element's sites in the structure's order.", "At Au1 the isomer shift comes out as +0.12 mm/s.", "At Au1, a coarser mesh of k-points changes the quadrupole splitting by 0.03 mm/s.", "At Au2 the isomer shift comes out as +0.45 mm/s.", "At Au2, a coarser mesh of k-points changes the quadrupole splitting by 0.04 mm/s.", "By Löwdin's projections in the DFT code, Au1's d orbitals hold 9.78 electrons, and dxy + dx²−y² − (dxz + dyz)/2 − dz² is +0.01, with z along the axis of Vzz; Au2's d orbitals hold 9.78 electrons, and dxy + dx²−y² − (dxz + dyz)/2 − dz² is 0.00, with z along the axis of Vzz. These counts move charge from anions to cations, so they compare only between sites with like neighbours, and to about 0.03 electron. A positive imbalance makes Vzz more positive, but uneven p orbitals, which aren't counted, often outweigh it.", "The isomer shift is against a source in Pt, from the density at the nucleus by a straight line that is fitted to the measured shifts of 12 sites. It misses those by nearly a fifth of their range, so the shift isn't given as a value.", "The remaining notes are on the crystal's structure and ground state.", "Another structure of this formula, one from Alexandria in space group Pbam, lies 19 meV per atom below the crystal."]}, "run_times": {"this_property": ["r²SCAN single point with electric field gradients (8 atoms, 3,000 k-points): 3.4 min on 4 vCPUs (Intel Xeon).", "r²SCAN single point with electric field gradients on a coarser k-mesh as a check (8 atoms, 1,536 k-points): 19 s on 4 vCPUs (AMD EPYC).", "r²SCAN single point (8 atoms, 648 k-points): 52 s on 4 vCPUs (Intel Xeon).", "Together these used 18 vCPU-minutes."]}}